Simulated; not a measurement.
{"formula": "Ti2Pt9Au", "space_group": "P4/mmm", "property": "orbital make-up of the electronic states", "method": {"name": "r²SCAN, with Löwdin's projections of the states", "program": "our DFT code", "known_error": "In our tests on 61 crystals, our DFT code and VASP agreed within 0.05 eV on a centre and 1 point on a share nine times in ten, but another choice of orbitals often changes a share by 10 to 60% of itself, and typically moves a centre by 0.1 eV, or by 0.3 for an early metal's d and 0.7 for a metal's p."}, "notes": ["Our DFT code projects the states on free atoms' orbitals, made orthogonal by Löwdin's method, and our own script averages over energy, so counts and shares are approximate.", "A shell's centre is the mean energy of the middle 80% of its filled states, over all its element's atoms, and its marks are the means around their 10% and 90% points. Its count includes its share of the bonds, so a formally empty shell has one too.", "Energies are from the Fermi level, and states are counted down to −12 eV, or −17 for Ti 3d. A shell may have gaps between its marks, so its centre is a mean and needn't be a level. Weight in a distant band can pull a mark far out, and the centre too.", "Densities of states are of both spins, and are converged to about 5%, except beside narrow peaks and in dips. Those at the Fermi level are averaged over about 0.1 eV, so beside a steep edge they take in its tail.", "The rest of the states lies in shells that aren't named, such as most elements' outer s, or in no orbital, as between the atoms. Most metals' empty p shells aren't projected on, so their neighbours' counts and shares take in part of that weight.", "These states are calculated without spin–orbit coupling, which would split Au 5d and Pt 5d."], "values": {"filled_shells": {"Ti 3d": {"electrons_per_atom": 2.7, "centre_eV": -3.11, "lower_mark_eV": -6.2, "upper_mark_eV": -0.8}, "Pt 5d": {"electrons_per_atom": 8.9, "centre_eV": -3.6, "lower_mark_eV": -6.1, "upper_mark_eV": -1.1}, "Au 5d": {"electrons_per_atom": 9.7, "centre_eV": -4.35, "lower_mark_eV": -6.3, "upper_mark_eV": -1.6}}, "states_at_the_fermi_level_per_eV_per_atom": 0.7, "mean_states_per_eV_per_atom_in_ranges_from_the_fermi_level": {"−1.5 to 0 eV": 0.85, "−0.3 to 0 eV": 0.78, "0 to 0.3 eV": 0.55, "0 to 1.5 eV": 0.78}, "shares_at_the_fermi_level_percent": {"Pt 5d": 79, "Ti 3d": 9, "Au 5d": 3, "the rest": 9}, "states_at_the_fermi_level_per_eV_per_atom_of_its_element": {"Ti 3d": 0.37, "Pt 5d": 0.74, "Au 5d": 0.28}}, "structure": {"cell": {"a": 3.928, "c": 11.909}, "sites": [["Ti", "2g", 0, 0, 0.3292], ["Pt", "1c", 0.5, 0.5, 0], ["Pt", "2e", 0, 0.5, 0.5], ["Pt", "2h", 0.5, 0.5, 0.3384], ["Pt", "4i", 0, 0.5, 0.1776], ["Au", "1a", 0, 0, 0]], "relaxed_in": "r²SCAN", "starting_structure": "a calculated one from the Alexandria database"}, "ground_state": {"method": "r²SCAN", "program": "our DFT code", "energy_above_hull_meV_per_atom": 1, "magnetic_order": "none"}, "notes_on_the_results": {"notes": ["Within 1.5 eV of the Fermi level the density of states, per eV and atom and averaged over about 0.1 eV, is highest (1.57) at +1.15 eV. Within 1.5 eV of the Fermi level it is lowest (0.087) at +0.60 eV."]}, "run_times": {"this_property": ["Our DFT code, r²SCAN single point with density of states (12 atoms, 243 k-points, 1,734-point k-mesh for the density of states): 17 s on 16 vCPUs (AMD EPYC)."]}}